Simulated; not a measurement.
{"formula": "C13H9CdN5S5", "space_group": "P-1", "property": "spin–orbit splittings at the band edges", "method": {"name": "r²SCAN with spin–orbit coupling", "program": "dft", "known_error": "In our tests on 11 semiconductors with no atom heavier than tellurium, r²SCAN's split-off energies were typically 5% under the measured ones (in Carrier and Wei, arXiv:cond-mat/0403409), while its gaps are usually too narrow, and its spin splittings have had only one test against measurement (Sakano et al., arXiv:1205.3005)."}, "notes": ["The bands, and so the gap, were made self-consistent with spin–orbit coupling, with no atom moved.", "The crystal has an inversion, which with time reversal keeps every level twofold, so no band's spins are split.", "Coordinates of k are in the reciprocal axes of the conventional cell.", "The remaining notes are on the crystal's structure and ground state.", "The gap in r²SCAN+rVV10 is typically 20 to 30% too narrow, by our tests."], "structure": {"cell": {"a": 8.02, "b": 10.531, "c": 11.626, "alpha": 80.63, "beta": 74.51, "gamma": 71.71}, "sites": [["Cd", "2i", 0.1859, 0.2055, 0.4551], ["C", "2i", 0.0432, 0.7906, 0.154], ["C", "2i", 0.0577, 0.8255, 0.913], ["C", "2i", 0.0611, 0.4722, 0.6275], ["C", "2i", 0.0822, 0.2103, 1.0017], ["C", "2i", 0.145, 0.9222, 0.3868], ["C", "2i", 0.1875, 0.8285, 0.0758], ["C", "2i", 0.1943, 0.8464, 0.9539], ["C", "2i", 0.376, 0.5428, 0.3379], ["C", "2i", 0.3746, 0.9423, 0.6235], ["C", "2i", 0.4078, 0.399, 0.8311], ["C", "2i", 0.4078, 0.6271, 0.4047], ["C", "2i", 0.4703, 0.3013, 0.6502], ["C", "2i", 0.4664, 0.5306, 0.2185], ["N", "2i", 0.0713, 0.8479, 0.4497], ["N", "2i", 0.0901, 0.227, 0.8843], ["N", "2i", 0.124, 0.3779, 0.5721], ["N", "2i", 0.3055, 0.0571, 0.6046], ["N", "2i", 0.3799, 0.318, 0.7642], ["H", "2i", 0.0312, 0.7755, 0.2501], ["H", "2i", 0.059, 0.8365, 0.8186], ["H", "2i", 0.2906, 0.8451, 0.1108], ["H", "2i", 0.3054, 0.8747, 0.89], ["H", "2i", 0.2734, 0.2721, 0.8025], ["H", "2i", 0.2775, 0.4884, 0.3783], ["H", "2i", 0.3367, 0.6405, 0.4969], ["H", "2i", 0.4402, 0.2305, 0.6068], ["H", "2i", 0.4397, 0.4683, 0.1641], ["S", "2i", 0.0263, 0.3998, 0.2915], ["S", "2i", 0.2562, 0.0199, 0.2977], ["S", "2i", 0.269, 0.2286, 0.047], ["S", "2i", 0.2764, 0.4195, 0.9783], ["S", "2i", 0.4701, 0.7825, 0.6525]], "relaxed_in": "r²SCAN+rVV10", "starting_structure": "a measured one from the Crystallography Open Database"}, "values": {"r²SCAN_gap_without_the_coupling_eV": 2.46, "r²SCAN_gap_with_the_coupling_eV": 2.45, "valence_top_at": "near k = (0.17, 0.29, 0.17)", "conduction_bottom_at": "near k = (0.23, 0, 0.29)", "valence_spin_splitting_meV": 0, "valence_spin_splitting_coefficient_α_eV_Å": 0, "conduction_spin_splitting_meV": 0, "conduction_spin_splitting_coefficient_α_eV_Å": 0}, "ground_state": {"method": "r²SCAN+rVV10", "program": "dft", "energy_above_hull_meV_per_atom": 249, "magnetic_order": "none"}, "notes_on_the_results": {"notes": ["Without the coupling, neither edge is a threefold level that lies clear of the other bands, so no split-off energy is given.", "The remaining notes are on the crystal's structure and ground state.", "Its volume ends 6% smaller than in the measured structure from which it began. The calculation leaves out thermal and zero-point expansion."]}, "run_times": {"this_property": ["r²SCAN single point, 2 runs (66 atoms): 13 s (12 k-points) and 29 s (48 k-points) on 16 vCPUs (AMD EPYC).", "r²SCAN single point with band energies, 3 runs (66 atoms, 12 k-points): from 17 s (bands at 15 k-points) to 48 s (bands at 74 k-points) on 16 vCPUs (AMD EPYC), summing to 1.7 min.", "r²SCAN+SOC single point with band energies (66 atoms, 12 k-points, with a search for the band edges over many further k-points): 43 s on 16 vCPUs (AMD EPYC).", "Together these used 50 vCPU-minutes."]}}